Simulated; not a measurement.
{"formula": "LiMn(PO4)2", "space_group": "P-1", "property": "band gap", "method": {"name": "HSE06, without phonons or spin–orbit coupling", "program": "dft", "known_error": "In our tests on 44 magnetic insulators of 3d metals, HSE06 missed the measured gap, mostly an edge of absorption, by 0.7 eV on average, and was usually too wide."}, "notes": ["Whether the gap is direct is judged in the zone of the magnetic cell, which is twice as large as the crystal's primitive cell and folds its bands.", "The remaining notes are on the crystal's structure and ground state.", "r²SCAN+U can choose the wrong magnetic order, or give one to a crystal that really has none."], "caution": "The crystal's structure or ground state is in some doubt; see the notes after the results.", "values": {"band_gap_eV": 2.2, "gap_type": "indirect", "least_direct_gap_eV": 2.31, "sizes_of_the_largest_moments_within_atomic_spheres_μB": {"Mn": 2.57, "O": 0.35}}, "structure": {"cell": {"a": 4.656, "b": 4.719, "c": 6.213, "alpha": 90.24, "beta": 93.4, "gamma": 113.7}, "sites": [["Li", "1a", 0, 0, 0], ["Mn", "1b", 0, 0, 0.5], ["P", "2i", 0.3346, 0.6313, 0.2653], ["O", "2i", 0.2202, 0.2761, 0.2843], ["O", "2i", 0.2248, 0.7618, 0.4533], ["O", "2i", 0.2259, 0.7039, 0.0413], ["O", "2i", 0.3011, 0.223, 0.7271]], "relaxed_in": "r²SCAN+U (U = 1.7 eV on Mn)", "starting_structure": "a calculated one from the Alexandria database"}, "ground_state": {"method": "r²SCAN+U", "program": "dft", "energy_above_hull_meV_per_atom": 94, "band_gap_eV": 1.14, "magnetic_order": "antiferromagnetic"}, "notes_on_the_results": {"notes": ["The remaining notes are on the crystal's structure and ground state.", "The crystal's relaxation began in space group C2/m with 12 atoms in the primitive cell, and didn't keep that symmetry.", "Against the structure on which the magnetic orders were first compared, the lowest one's relaxation strains the crystal by up to 3.3% and shifts atoms by up to 0.18 Å."]}, "run_times": {"this_property": ["HSE06 single point with band energies (24 atoms, 40 k-points, bands at 7 k-points, spin-polarised): 90 s on 16 vCPUs (Intel Xeon)."]}}